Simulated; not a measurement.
{"formula": "CuNbO3", "space_group": "C2/m", "property": "point defect", "of": {"defect": "interstitial O"}, "method": {"name": "r²SCAN supercell at one k-point, searched from several starting structures in PBEsol, relaxed in VASP, given its energies by single points in our DFT code, corrected for its size, and set against HSE06's band edges", "program": "VASP 6.6.1 for the supercells' structures, with our DFT code for their energies, our DFT code for the band edges and the permittivity, our DFT code for the search for higher spins, and pydefect 0.10.1 for the correction", "known_error": "This sort of defect wasn't checked systematically, but donors' levels deeper than 0.1 eV were 0.4 eV from measured ones on average, and anion vacancies' 0.6 eV, and localised holes were up to 0.8 eV too deep; formation energies were 0.5 eV off for Schottky and Frenkel pairs, nearly all in halides, and a like calculation of neutral oxygen vacancies was 0.8 eV off. All those tests but the oxygen vacancies' had VASP's energies for the supercells, and not our DFT code's. For those energies the cells weren't relaxed again in our DFT code, which would usually change the energies only slightly. A capture's relaxation and emission peak are more sensitive to that."}, "notes": ["Charges from 0 to −2 were calculated, in a supercell of 80 atoms whose images lie 10.9 Å apart. There, at one mean-value k-point, away from Γ, VASP relaxed nine defect structures with PBEsol, and then, with r²SCAN, the best at each charge that the defect held. A relaxation stops, often at its first step in the second functional, once it is predicted to gain under 4 meV more in the first or 8 meV in the second, and that gain is counted. One that runs out of steps may have up to 50 meV left. The size correction (after Kumagai and Oba) uses a static permittivity of 10 to 26 by axis.", "Only its likeliest places were calculated, so a lower one may have been missed. Only the nearest neighbours are listed, so longer bonds may be left out.", "The remaining notes are on the crystal's structure and ground state.", "r²SCAN binds monovalent Cu in oxides too weakly against divalent Cu and the metal, by about 0.1 eV for each Cu atom in our test against measurement. So it makes Cu₂O unstable against CuO and Cu, though the real one is stable.", "r²SCAN puts Cu's and Ag's filled d levels too high, so such a compound's gap is typically 0.8 to 1.5 eV too narrow, and can close."], "caution": "Some of these results are doubtful; see the notes after them.", "values": {"host_band_gap_eV": 2.21, "stable_charges": null, "transition_levels": [{"charges": "0/-1", "above_valence_band_eV": null, "below_conduction_band_eV": null}, {"charges": "-1/-2", "above_valence_band_eV": 1.05, "below_conduction_band_eV": 1.16, "kind": "hole localised at the defect"}], "formation_energy_with_fermi_level_at_valence_band_top_eV": {"0": null, "-1": 2.21, "-2": 3.26}, "formation_energy_with_fermi_level_in_mid_gap_eV": 1.05, "growth_for_these_energies": {"favours_the_defect": "most", "chemical_potentials_from_elements_at_0_K_eV": {"O": -1.54}, "in_equilibrium_with": ["the phases into which the crystal would decompose, in its place", "solid CuO from the Materials Project", "solid Nb₂O₅ from the Materials Project"]}, "unpaired_electrons": {"0": null, "-1": 1, "-2": 0}, "capture_of_a_carrier": {"charge_before": -1, "captures": "electron", "zero_phonon_line_eV": 1.16, "relaxation_energy_eV": 0.49, "mean_phonon_energy_meV": 55, "huang_rhys_factor": 8.9, "classical_barrier_to_nonradiative_capture_eV": 0.22, "emission_peak_if_radiative_eV": 0.66, "emission_width_at_300_K_eV": 0.44}}, "structure": {"cell": {"a": 9.545, "b": 8.549, "c": 6.746, "beta": 90.47}, "sites": [["Cu", "4g", 0, 0.1536, 0], ["Cu", "4i", 0.2184, 0, 0.2057], ["Nb", "4h", 0, 0.2015, 0.5], ["Nb", "4i", 0.2519, 0, 0.7297], ["O", "4i", 0.1287, 0, 0.4435], ["O", "4i", 0.3161, 0, 0.9803], ["O", "8j", 0.0956, 0.1636, 0.761], ["O", "8j", 0.131, 0.3381, 0.3913]], "relaxed_in": "r²SCAN", "starting_structure": "a measured one from the Crystallography Open Database"}, "ground_state": {"method": "r²SCAN", "program": "our DFT code", "energy_above_hull_meV_per_atom": 32, "magnetic_order": "none"}, "notes_on_the_results": {"notes": ["Aligned by the mean electrostatic potential, HSE06's valence-band top lies 0.71 eV below r²SCAN's, and its conduction-band bottom 0.26 eV above r²SCAN's, whose gap is 1.24 eV with the supercell's settings. Unless it is said below, a deep level stays put while those edges move, so its depth changes by that edge's shift.", "The formation energies and levels are from single points in our DFT code with r²SCAN, at the same k-point, on the structures that VASP relaxed: the perfect cell's and the defect's at charges of 0, −1 and −2, and also as the trapped hole distorts it. The elements' energies are our DFT code's too, as the chemical potentials are. The structures, the spins, the orbitals that decide which states count and the relaxation that follows a capture are VASP's. So are r²SCAN's own gap and band edges above, and the energy by which the perfect crystal traps a carrier, which therefore compares only roughly with the energies here.", "The level (0/−1) isn't settled, since if the localised hole comes out too deep, it comes out too near the valence band. At the level (−1/−2) the hole is localised on a single Cu (one with 3 O neighbours). Its energy is taken from the orbital that it empties, in the distorted cell with that orbital filled, since r²SCAN would spread it out, and moves with the valence-band top from r²SCAN to HSE06.", "At a charge of −2, it has 2 Nb at 1.91 to 2.10 Å and 1 Cu at 2.19 Å, and one O atom has moved 1.3 Å away from it. At a charge of 0, it has 2 Cu at 1.91 to 1.96 Å and 1 Nb at 2.01 Å, and one O atom has moved 1.2 Å away from it. At a charge of −1 the defect has the localised hole. 63% of its orbital is on one Cu, with 8% on another Cu and 7% on one O nearby. The first Cu's 3 bonds to O, of 1.87 to 2.13 Å, change by between −0.16 and +0.01 Å.", "These energies put the crystal 32 meV per atom above its competing phases of other formulas, so it is taken as level with them, which narrows the chemical potentials' range or fixes them. From its element at 0 K, whatever else that would form, it costs 1.54 eV less.", "Where a closed shell's last filled and first empty orbitals lay close in energy and were at least partly localised, our DFT code relaxed it in r²SCAN both without spin and as a triplet. For the charge of 0, where they lay 0.07 eV apart, the triplet lies 0.56 eV higher than the closed shell once the spread carriers have moved with the band edges (0.16 eV lower before). So the spin at 0 is unsure in r²SCAN. No state with opposed spins and no net moment was sought.", "At a charge of −1 the defect can capture an electron from the conduction-band bottom, which frees 1.16 eV. The atoms then move, by 3.2 amu^½ Å in mass-weighted distance, and give 0.49 eV to phonons, so the emission peaks at 0.66 eV. Of that relaxation, 0.25 eV is the correction for the cell's size, mostly for the ions' polarisation beyond it. The motion and its forces are only those within the cell. By the forces that set off that motion, the phonons' mean energy is 55 meV, and so the Huang–Rhys factor is 8.9. That makes the band 0.39 eV wide at half its height in the cold, and 0.44 eV at 300 K. The two states' parabolas cross 0.22 eV up, which is the classical barrier to capture without light. Any error in HSE06's gap passes into these energies. Stiff modes rule the phonons' mean energy, so the Huang–Rhys factor is a lower bound. The electron is taken from its band's edge, though by this method it first traps itself in this crystal, by perhaps 0.23 eV, which would lower the zero-phonon line by as much. In our tests in GaN, this method's emission peaks were 0.15 to 0.9 eV too low.", "No run was made at a positive charge, since the search stops where PBEsol shows no level of the defect's own for more holes, so such a state isn't ruled out.", "This method gives each carrier all of its band edge's move from r²SCAN to HSE06, or none of it, though a carrier may really take a part. Carriers that several atoms near the defect share are given none, which may leave the calculated state too low at a charge of 0. So the energy at a charge of 0 turns on that, and isn't settled. That leaves the list of stable charges and the level (0/−1) unsettled.", "By this method a hole also traps itself in the perfect crystal, by perhaps 0.29 eV, so no more than the rest of its depth binds it to the defect.", "These numbers aren't settled, and are only for information. The charges that came out stable are 0, −1 and −2. With the Fermi level at the valence-band top, the formation energy came out at 1.60 eV at a charge of 0. Counted from the valence-band top, the runs put the level (0/−1) at 0.60 eV.", "O₂ is taken as no richer than at 1000 K and 1 bar, and all else is at 0 K. With the Fermi level less than 0.58 eV below the conduction-band bottom its energy is below zero, so it would form until it had pushed the Fermi level back."]}, "run_times": {"this_property": ["Our DFT code, r²SCAN single point, 6 runs: from 9 s (20 atoms, 36 k-points) to 65 s (81 atoms, 1 k-point, spin-polarised, charged cell) on 4 vCPUs, summing to 3.3 min.", "Our DFT code, HSE06 single point with band energies (20 atoms, 75 k-points, bands at 5 k-points): 4.6 min on 16 vCPUs (AMD EPYC).", "Our DFT code, r²SCAN single point with band energies, 2 runs (20 atoms, 72 k-points): 12 s (bands at 4 k-points) and 23 s (bands at 14 k-points) on 4 vCPUs.", "Our DFT code, r²SCAN DFPT Γ-point phonons, permittivity and Born charges with their ground state (20 atoms, 96 k-points, further k-points of its own for the field's response): 1.8 min on 16 vCPUs (AMD EPYC).", "pydefect, finite-size charge corrections, 16 runs: 2 to 4 s each on 4 vCPUs, summing to 47 s.", "Our DFT code, r²SCAN relaxation of a supercell's atoms, to compare its spins, 2 runs (81 atoms, 1 k-point, 5 steps): 3.1 min and 12 min (spin-polarised) on 4 vCPUs (Intel Xeon).", "Its runs, timed or not, include those on the perfect crystal, and any on an element, but not those behind its hull of competing phases."]}}